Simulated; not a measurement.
{"formula": "CrRhPt2", "space_group": "P4/mmm", "property": "Bader charges", "method": {"name": "r²SCAN, with Bader's analysis of the density", "program": "our DFT code", "known_error": "In our tests on over 100 crystals, our DFT code's and VASP's mean charges of an element differed by 0.01 e in the median, and by about 0.3 e at most, in perchlorates, where our DFT code's match a calculation with all the electrons."}, "notes": ["A Bader charge is not an oxidation state: in a salt it's usually smaller, and in an alloy it also counts how the atoms share the space.", "Our own script averages the atoms' charges, and gives any maximum of the density on a bond between two like atoms of a non-metal or metalloid to those atoms.", "Electrons between the atoms, as in an electride, count as an atom's unless the density has a maximum there.", "The values leave out spin–orbit coupling.", "The remaining notes are on the crystal's structure and ground state.", "r²SCAN puts the magnetic metals Cr, Fe and Co too low in energy beside many of their compounds, so one that has been made can seem unstable, most of all where that element is among its competing phases.", "r²SCAN can give a metal moments that are too large, or that the real one lacks, and can choose the wrong order."], "caution": "The crystal's structure or ground state is in some doubt; see the notes after the results.", "structure": {"cell": {"a": 3.851, "c": 3.866}, "sites": [["Cr", "1a", 0, 0, 0], ["Rh", "1c", 0.5, 0.5, 0], ["Pt", "2e", 0, 0.5, 0.5]], "relaxed_in": "r²SCAN", "starting_structure": "a calculated one from the Open Quantum Materials Database"}, "values": {"mean_charges_e": {"Cr": 1.14, "Rh": -0.09, "Pt": -0.52}, "mean_basin_volumes_Å3": {"Cr": 9.4, "Rh": 14.4, "Pt": 16.7}}, "ground_state": {"method": "r²SCAN", "program": "our DFT code", "energy_above_hull_meV_per_atom": 22, "magnetic_order": "ferromagnetic", "kind_of_order_is_decided_in_this_method": false}, "notes_on_the_results": {"notes": ["The remaining notes are on the crystal's structure and ground state.", "The magnetic order is undecided, since the states that were compared may fill their orbitals differently."]}, "run_times": {"this_property": ["Our DFT code, r²SCAN single point with Bader charges (4 atoms, 3,456 k-points, spin-polarised): 77 s on 4 vCPUs (AMD EPYC)."]}}